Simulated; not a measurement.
{"formula": "Mg2RhGa8", "space_group": "P4/mmm", "property": "electric field gradients and quadrupole couplings", "method": {"name": "r²SCAN", "program": "dft", "known_error": "In our tests on 74 crystals, 83 quadrupole couplings of various elements lay typically 10% from the measured ones, and within 25% four times in five, though small ones can be far off."}, "notes": ["The gradients are for atoms at rest. Vzz is the tensor's principal value of largest size. A coupling is the size of eQVzz/h, for the isotope's tabulated quadrupole moment Q (Stone, IAEA, INDC(NDS)-0833, 2021). A site's number counts its element's sites in the structure's order."], "caution": "Some of these results are doubtful; see the notes after them.", "structure": {"cell": {"a": 4.148, "c": 11.074}, "sites": [["Mg", "2g", 0, 0, 0.3124], ["Rh", "1a", 0, 0, 0], ["Ga", "2e", 0, 0.5, 0.5], ["Ga", "2h", 0.5, 0.5, 0.305], ["Ga", "4i", 0, 0.5, 0.1292]], "relaxed_in": "r²SCAN", "starting_structure": "a calculated one from the Alexandria database"}, "values": {"sites": {"Mg": {"Vzz_1e21_V_per_m2": 0.44, "asymmetry": 0.0, "isotope": "25Mg", "quadrupole_coupling_size_MHz": 2.1, "highest_NQR_line_MHz": 0.629}, "Rh": {"Vzz_1e21_V_per_m2": null}, "Ga1": {"Vzz_1e21_V_per_m2": -2.49, "asymmetry": 0.65, "Vzz_axis": "at right angles to c", "isotope": "69Ga", "quadrupole_coupling_size_MHz": 10.3, "highest_NQR_line_MHz": 5.48}, "Ga2": {"Vzz_1e21_V_per_m2": 1.03, "asymmetry": 0.0, "Vzz_axis": "along c", "isotope": "69Ga", "quadrupole_coupling_size_MHz": 4.26, "highest_NQR_line_MHz": 2.13}, "Ga3": {"Vzz_1e21_V_per_m2": 8.75, "asymmetry": 0.7, "Vzz_axis": "at right angles to c", "isotope": "69Ga", "quadrupole_coupling_size_MHz": 36.2, "highest_NQR_line_MHz": 19.5}}}, "ground_state": {"method": "r²SCAN", "program": "dft", "energy_above_hull_meV_per_atom": 83, "magnetic_order": "none"}, "notes_on_the_results": {"notes": ["In 10²¹ V/m², Vzz comes out as +0.58 (asymmetry 0.00) at Rh. That isn't given as a value, since it changes much with the k-points.", "At Ga1, a coarser mesh of k-points changes the gradient by 15%.", "At Ga2, a coarser mesh of k-points changes the gradient by 10%.", "By Löwdin's projections, Ga1's p orbital along the axis of Vzz holds 0.79 electrons, and the two across it 0.68 each on average; Ga2's p orbital along the axis of Vzz holds 0.69 electrons, and the two across it 0.82 each on average; Ga3's p orbital along the axis of Vzz holds 0.57 electrons, and the two across it 0.78 each on average. These counts move charge from anions to cations, so they compare only between sites with like neighbours, and to about 0.03 electron. In our tests such counts followed large changes of a gradient, but not always those of about 10%.", "At Mg, a coarser mesh of k-points may change the gradient by up to a quarter, or by 0.04 × 10²¹ V/m² where it is small."]}, "run_times": {"this_property": ["r²SCAN single point with electric field gradients (11 atoms, 968 k-points): 11 s on 16 vCPUs (AMD EPYC).", "r²SCAN single point with electric field gradients (11 atoms, 432 k-points): 20 s on 4 vCPUs (AMD EPYC).", "r²SCAN single point (11 atoms, 432 k-points): 25 s on 4 vCPUs (AMD EPYC).", "Together these used 5.9 vCPU-minutes."]}}